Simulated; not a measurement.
{"step": "Co(CH3CH(CH3)NC(CH2)NCH(CH3)CH3)(iPr-amd)* → Co(iPr-amd)* + CH3CH(CH3)NC(CH2)NCH(CH3)CH3*", "abbreviations": {"iPr-amd": "N,N'-diisopropylacetamidinate, C8H17N2"}, "face": "CoSi₂(110)", "about": "Part of a network of reactions for the thermal atomic layer deposition of CoSi2 on itself. The slab was cut from the crystal at rev-vdW-DF2's lattice (a = 5.349 Å), and is 7.6 Å thick, with its lowest 60% of atoms held and Co and Si outermost. In rev-vdW-DF2 its surface energy is 16% above that of the lowest face that was tried, (111), at chemical potentials midway between those of the film's equilibria with its two neighbouring solids. In rev-vdW-DF2's tests of this slab with Cl, CO and an adatom, a finer k-mesh than the energies' moved an energy of adsorption by up to 0.03 eV (1.8%), a wider cell (where the site was the same) by 0.02 eV (1.3%), and more held layers by 0.03 eV (1.8%), where the percentages are of those energies' mean size.", "method": "Plane-wave PAW DFT in our DFT code. rev-vdW-DF2 made the structures and vibrations, from starts that learned potentials proposed, and r²SCAN+rVV10, optB88-vdW and RPBE are single points on those structures. optB88-vdW is close kin to rev-vdW-DF2, so their agreement shows little, and RPBE has no dispersion, so it binds large fragments too weakly. A star marks what is adsorbed. Each fragment is alone in its cell on a clean face, where a film that grows is crowded and rough. Energies are electronic, with no zero-point energy unless they say so. The slab is Co40Si80, with its lowest 72 atoms held, in a cell of 1.62 nm² by 27.5 Å, with a dipole correction. Its k-mesh is 2×2 shifted for structures and 2×2 shifted for energies, which are extrapolated from a Gaussian smearing of 0.2 eV. Each energy had a search for lower electronic states. rev-vdW-DF2's also tested for a magnet, and the other methods have spin only where it found one. Wavenumbers are with the slab held still, so by the reduced mass the stretch of a bond to one of its atoms is too low, by up to about half where that atom is much the lighter. Reactants and products are each at their lowest found, and apart, from runs that aren't among those timed here. Atoms count as bonded within 1.22 times the sum of their covalent radii plus 0.1 Å, and hollows of different stacking aren't told apart.", "search": "The learned potential PET-MAD began 32 scans, and refined the lowest, which it also tried at 24 other places. Another learned potential climbed from 32 copies of the lowest tops. DFT tried 2 of the lowest paths, and a lower one may exist. Moves between sites and conformers are taken to be faster than the step. One calculator jumped between all these structures, which is the likely cause of any warning on its trajectory's energy.", "known_errors": ["Against 15 barriers of small molecules on Ru, Rh, Ir and NiAl, derived from measurements (three are those of functionals that match molecular beams, one of them RPBE), the mean absolute error was 0.41 eV (46% of the mean size) in rev-vdW-DF2, 0.50 (55%) in r²SCAN+rVV10, 0.35 (39%) in optB88-vdW and 0.16 (18%) in RPBE. On average rev-vdW-DF2 put the 7 from the gas 0.56 eV (77%) too low, the 5 splittings on the surface 0.29 eV (31%) too low and the 3 recombinations 0.28 eV (22%) too high. In rev-vdW-DF2, 29 differences between them of over 0.2 eV (0.87 on average) were 58% off, and 86% had the right sign. So rev-vdW-DF2 missed our pass mark (0.2 eV and 25%, with differences under 50% off and 85% right in sign). RPBE met it. Trends between faces are barely tested. No measured case had a halogen, a precursor or a large ligand, or was on Mo or a silicide.", "In all 26 whole reactions that were checked against tabulated enthalpies (of metal halides, carbonyls and RuO₄), all four methods put the way from the gaseous precursor to the film too far uphill, by a mean 1.6 to 1.9 eV a molecule (47% to 57% of the mean size). Their spread doesn't show this error, and how it's shared among the steps is unknown.", "A random 162 steps were searched again on PET-MAD alone, about three times as hard and from another seed. In rev-vdW-DF2 its top was over 0.1 eV lower (about 14% of a typical barrier) in 24, and that much higher in 11. Only 10 of the lower ones were converged saddles that lead to the products, and those were at most 0.5 eV lower.", "As a test of the program alone, VASP made r²SCAN+rVV10 single points on the same structures for 1099 steps of smaller fragments without spin. Its barriers differed from our DFT code's by a mean 0.004 eV (0.6% of their mean size), and by at most 0.03."], "outcome": "In DFT a rough band between a minimum of the reactants and one of the products showed no saddle above both, so the top is the highest minimum on it.", "top_above_the_reactants_eV": {"rev-vdW-DF2": 0.15, "r²SCAN+rVV10": -0.18, "optB88-vdW": 0.19, "RPBE": 0.45, "range": "0.63 eV, 260% of their mean size (0.37 eV without RPBE)"}, "reaction_energy_eV": {"rev-vdW-DF2": -2.59, "r²SCAN+rVV10": -2.78, "optB88-vdW": -2.3, "RPBE": -2.26, "range": "0.52 eV, 21% of their mean size (0.48 eV without RPBE)", "signs": "agree"}, "rates": {"about": "By transition-state theory, at kT/h over the highest in free energy of the top and the two sides, with no tunnelling, diffusion or count of equivalent paths. Where two fragments meet, a constant is per site, and is to be multiplied by both coverages. The adsorbate's atoms vibrate harmonically on a rigid slab, with imaginary modes and those under 50 cm⁻¹ raised to that, which understates the entropy of what is loosely bound.", "°C": [200, 300, 400], "forward": {"rev-vdW-DF2_zero_point_change_to_the_top_eV": -0.01, "rev-vdW-DF2_prefactor_over_the_top_at_300_°C_per_s": "3.8e+12", "log10_rate_constant_per_s": {"rev-vdW-DF2": [11.0, 11.4, 11.6], "r²SCAN+rVV10": [13.0, 13.1, 13.1], "optB88-vdW": [10.6, 11.0, 11.3], "RPBE": [7.8, 8.7, 9.4], "range": [5.2, 4.4, 3.7], "range_without_RPBE": [2.4, 2.1, 1.8]}}, "backward": {"rev-vdW-DF2_zero_point_change_to_the_top_eV": 0.04, "rev-vdW-DF2_prefactor_over_the_top_at_300_°C_per_s": "2.2e+12", "log10_rate_constant_per_s": {"rev-vdW-DF2": [-17.2, -12.0, -8.4], "r²SCAN+rVV10": [-17.4, -12.1, -8.3], "optB88-vdW": [-14.6, -9.9, -6.5], "RPBE": [-17.0, -11.9, -8.2], "range": [2.8, 2.2, 1.9], "range_without_RPBE": [2.8, 2.2, 1.9]}}}, "in_rev-vdW-DF2": {"apart": {"Co(CH3CH(CH3)NC(CH2)NCH(CH3)CH3)(iPr-amd)*": "Co to 2 Co and 2 Si; C to 1 Si; N to 1 Co (×2)", "Co(iPr-amd)*": "Co to 4 Co and 6 Si; N to 1 Si", "CH3CH(CH3)NC(CH2)NCH(CH3)CH3*": "N to 1 Co and 1 Si; N to 2 Si"}, "along_the_path": {"before": {"eV_against_the_top_on_the_structures_mesh": 0.0, "parting_Co1–N6_Å": 2.27, "bonded": "Co to 2 Co and 2 Si; C to 1 Si; N to 1 Co and 1 Si; N to 1 Co"}, "top": {"eV_against_the_top_on_the_structures_mesh": 0.0, "parting_Co1–N6_Å": 2.27, "bonded": "Co to 2 Co and 2 Si; C to 1 Si; N to 1 Co and 1 Si; N to 1 Co"}, "after": {"eV_against_the_top_on_the_structures_mesh": -0.28, "parting_Co1–N6_Å": 3.72, "bonded": "Co to 2 Co and 2 Si; C to 1 Si; N to 1 Co and 1 Si; N to 1 Co"}}, "at_the_top": {"bonds_to_the_slab_Å": {"Co1–Si(s)": [2.14, 2.42], "Co1–Co(s)": [2.44, 2.58], "C2–Si(s)": [2.02], "N17–Si(s)": [1.85], "N17–Co(s)": [2.11], "N33–Co(s)": [2.02]}, "own_bonds_Å": {"C2–C5": 1.48, "Co1–N6": 2.27, "C5–N6": 1.3, "N6–C7": 1.49, "C7–C9": 1.52, "C7–C13": 1.53, "C5–N17": 1.44, "N17–C18": 1.54, "C18–C20": 1.52, "C18–C24": 1.52, "C28–C32": 1.5, "Co1–N33": 2.02, "C32–N33": 1.43, "N33–C34": 1.5, "C34–C36": 1.53, "C34–C40": 1.53, "Co1–N44": 2.09, "C32–N44": 1.29, "N44–C45": 1.47, "C45–C47": 1.53, "C45–C51": 1.53}, "bader_charge_e": -1.34, "bader_charges_e": {"Co1": 0.33, "C2": -0.52, "C5": 0.91, "N6": -1.09, "C7": 0.31, "C9": 0.01, "C13": 0.03, "N17": -1.3, "C18": 0.28, "C20": 0.01, "C24": 0.02, "C28": -0.0, "C32": 0.96, "N33": -1.0, "C34": 0.32, "C36": 0.01, "C40": 0.01, "N44": -1.15, "C45": 0.35, "C47": 0.03, "C51": 0.01}, "work_function_eV": {"clean": 5.1, "with_it": 3.58}, "d_band_centre_of_the_bonded_atoms_when_clean_eV": -1.15, "moment_of_the_cell_μB": 0.66, "largest_move_of_a_slab_atom_Å": 0.3, "wavenumbers_cm-1": "53 61 70 82 88 92 94 95 104 120 128 129 141 145 152 160 170 179 180 191 203 206 215 220 223 232 249 256 258 272 281 303 310 325 327 343 350 367 388 395 401 417 436 446 458 468 499 504 572 576 600 641 672 681 720 761 784 792 808 854 876 885 888 891 899 900 914 916 919 926 936 945 961 994 1006 1016 1059 1077 1078 1088 1098 1108 1115 1118 1124 1135 1135 1150 1152 1198 1199 1279 1284 1289 1298 1312 1332 1335 1335 1337 1338 1342 1345 1345 1358 1362 1364 1366 1368 1401 1407 1414 1416 1418 1421 1425 1433 1434 1438 1440 1443 1445 1447 1450 1453 1458 1459 1512 1599 2776 2873 2914 2916 2923 2936 2936 2941 2944 2949 2950 2958 2959 2963 2965 2981 2988 2996 2997 3005 3005 3008 3008 3010 3012 3017 3019 3024 3026 3035 3056 3060 3071", "structure_Å": "Co1 0.00 0.00 1.75; C2 0.67 -4.49 1.93; H3 1.61 -4.69 2.45; H4 -0.11 -5.15 2.32; C5 0.21 -3.08 1.98; N6 0.85 -2.01 2.38; C7 2.18 -2.24 3.01; H8 2.69 -3.03 2.43; C9 3.08 -1.01 2.98; H10 4.13 -1.33 3.05; H11 2.88 -0.35 3.83; H12 2.97 -0.45 2.05; C13 2.00 -2.73 4.45; H14 1.45 -3.67 4.51; H15 1.46 -1.97 5.05; H16 2.99 -2.88 4.91; N17 -1.14 -2.91 1.52; C18 -2.15 -2.98 2.68; H19 -2.94 -2.26 2.40; C20 -2.80 -4.35 2.85; H21 -3.40 -4.64 1.96; H22 -2.07 -5.15 3.03; H23 -3.50 -4.31 3.70; C24 -1.56 -2.54 4.02; H25 -1.02 -1.59 3.95; H26 -0.87 -3.30 4.42; H27 -2.39 -2.43 4.74; C28 -1.12 3.46 3.28; H29 -0.35 4.20 3.04; H30 -2.00 3.70 2.66; H31 -1.41 3.56 4.34; C32 -0.64 2.08 2.95; N33 0.60 1.85 2.29; C34 1.77 2.14 3.19; H35 2.61 1.62 2.71; C36 1.54 1.57 4.60; H37 0.83 2.18 5.16; H38 1.15 0.54 4.56; H39 2.49 1.56 5.16; C40 2.17 3.62 3.32; H41 1.51 4.18 4.00; H42 3.19 3.67 3.74; H43 2.19 4.14 2.35; N44 -1.26 0.95 3.12; C45 -2.52 0.73 3.85; H46 -2.85 -0.27 3.52; C47 -2.22 0.67 5.35; H48 -1.94 1.67 5.73; H49 -1.40 -0.02 5.57; H50 -3.11 0.34 5.90; C51 -3.68 1.68 3.56; H52 -3.85 1.80 2.48; H53 -3.55 2.67 4.01; H54 -4.60 1.24 3.97; Co(s) -1.40 -1.39 0.08; Co(s) 0.76 1.80 0.28; Si(s) 0.82 -0.57 -0.15; Si(s) -1.42 0.86 -0.01; Si(s) 0.93 -5.21 0.06; Si(s) -1.59 -3.69 -0.09"}}, "notes": ["Another path has a saddle in rev-vdW-DF2, at +0.74 eV from this top.", "In r²SCAN+rVV10 the top lies below the reactants or the products, so the barrier is only the rise to the higher of those."], "run_times": ["a search for a fragment's poses with the learned potential PET-MAD (174 atoms): 1,969 s on 16 vCPUs (Intel Xeon).", "a search for a step's saddles with the learned potential PET-MAD (174 atoms): 6,001 s on 16 vCPUs (Intel Xeon).", "rev-vdW-DF2 search for a saddle and its ends in our DFT code, with the learned potential PET-MAD choosing the steps (174 atoms): 7,023 s on 16 vCPUs (AMD EPYC).", "rev-vdW-DF2 relaxation of a slab in our DFT code (120 atoms): 55 s on 16 vCPUs (AMD EPYC).", "rev-vdW-DF2 single point on a slab in our DFT code, with a search for lower electronic states, 3 runs (120 to 174 atoms): 70 to 637 s each on 16 vCPUs (AMD EPYC, Intel Xeon).", "r²SCAN+rVV10 single point on a slab in our DFT code, with a search for lower electronic states, 2 runs (120 to 174 atoms): 239 to 1,238 s each on 16 vCPUs (AMD EPYC).", "optB88-vdW single point on a slab in our DFT code, with a search for lower electronic states, 2 runs (120 to 174 atoms): 33 to 606 s each on 16 vCPUs (AMD EPYC).", "RPBE single point on a slab in our DFT code, with a search for lower electronic states, 2 runs (120 to 174 atoms): 49 to 880 s each on 16 vCPUs (AMD EPYC, Intel Xeon).", "searches for saddles and their ends with a learned potential, and not DFT (174 atoms): 36 s on one shared H100.", "rev-vdW-DF2 force constants of an adsorbate by finite differences in our DFT code, 9 runs (174 atoms): 1,560 to 5,879 s each on 16 vCPUs (AMD EPYC, Intel Xeon)."]}